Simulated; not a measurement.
{"formula": "Ca3Co2Te2O12", "space_group": "P1", "property": "Bader charges", "method": {"name": "r²SCAN+U (U = 2.3 eV on Co), with Bader's analysis of the density", "program": "our DFT code", "known_error": "In our tests on over 100 crystals, our DFT code's and VASP's mean charges of an element differed by 0.01 e in the median, and by about 0.3 e at most, in perchlorates, where our DFT code's match a calculation with all the electrons."}, "notes": ["Sites are numbered by element in the order of the structure's list, and are given only where an element's atoms differ by 0.05 e or more.", "A Bader charge is not an oxidation state: in a salt it's usually smaller, and in an alloy it also counts how the atoms share the space.", "Our own script averages the atoms' charges, and gives any maximum of the density on a bond between two like atoms of a non-metal or metalloid to those atoms.", "The values leave out spin–orbit coupling.", "The remaining notes are on the crystal's structure and ground state.", "In our tests on oxides, the gap in r²SCAN with a U missed measured ones by 0.5 eV on average, and was about as often too wide as too narrow.", "r²SCAN+U can choose the wrong magnetic order, or give one to a crystal that really has none."], "values": {"mean_charges_e": {"Ca": 1.61, "Co": 1.8, "Te": 3.43, "O": -1.28}, "charges_of_unlike_sites_e": {"O1": -1.24, "O2": -1.31, "O3": -1.31, "O4": -1.27, "O5": -1.26, "O6": -1.25, "O7": -1.32, "O8": -1.23, "O9": -1.21, "O10": -1.29, "O11": -1.3, "O12": -1.32}, "mean_basin_volumes_Å3": {"Ca": 11.1, "Co": 7.8, "Te": 8.4, "O": 13.2}}, "structure": {"cell": {"a": 5.344, "b": 5.434, "c": 7.742, "alpha": 90.49, "beta": 90.75, "gamma": 92.08}, "sites": [["Ca", "1a", 0, 0, 0], ["Ca", "1a", 0.0143, 0.9097, 0.4969], ["Ca", "1a", 0.4925, 0.4024, 0.4992], ["Co", "1a", 0.511, 0.9481, 0.7592], ["Co", "1a", 1.0006, 0.4518, 0.2353], ["Te", "1a", 0.0101, 0.4568, 0.7534], ["Te", "1a", 0.5072, 0.9412, 0.2426], ["O", "1a", 0.092, 0.432, 0.9894], ["O", "1a", 0.2102, 0.1762, 0.7024], ["O", "1a", 0.2288, 0.1493, 0.2871], ["O", "1a", 0.2912, 0.6621, 0.301], ["O", "1a", 0.2983, 0.6718, 0.6949], ["O", "1a", 0.422, 0.9272, 0.0058], ["O", "1a", 0.5858, 0.9729, 0.4866], ["O", "1a", 0.7213, 0.2338, 0.7829], ["O", "1a", 0.7262, 0.2359, 0.2104], ["O", "1a", 0.8064, 0.7634, 0.2171], ["O", "1a", 0.8291, 0.7509, 0.7801], ["O", "1a", 0.9244, 0.4675, 0.5092]], "relaxed_in": "r²SCAN+U (U = 2.3 eV on Co)", "starting_structure": "a calculated one from the Alexandria database"}, "ground_state": {"method": "r²SCAN+U", "program": "our DFT code", "energy_above_hull_meV_per_atom": 97, "magnetic_order": "antiferromagnetic", "kind_of_order_is_decided_in_this_method": false}, "run_times": {"this_property": ["Our DFT code, r²SCAN+U single point with Bader charges (38 atoms, 90 k-points, spin-polarised): 2.4 min on 16 vCPUs (AMD EPYC)."]}}